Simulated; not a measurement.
{"formula": "Hf2Ir5GaB2", "space_group": "P4/mbm", "property": "Bader charges", "method": {"name": "r²SCAN, with Bader's analysis of the density", "program": "our DFT code", "known_error": "In our tests on over 100 crystals, our DFT code's and VASP's mean charges of an element differed by 0.01 e in the median, and by about 0.3 e at most, in perchlorates, where our DFT code's match a calculation with all the electrons."}, "notes": ["Sites are numbered by element in the order of the structure's list, and are given only where an element's atoms differ by 0.05 e or more.", "A Bader charge is not an oxidation state: in a salt it's usually smaller, and in an alloy it also counts how the atoms share the space.", "Our own script averages the atoms' charges, and gives any maximum of the density on a bond between two like atoms of a non-metal or metalloid to those atoms.", "Electrons between the atoms, as in an electride, count as an atom's unless the density has a maximum there.", "The values leave out spin–orbit coupling."], "structure": {"cell": {"a": 9.146, "c": 3.258}, "sites": [["Hf", "4g", 0.1763, 0.6763, 0], ["Ir", "2c", 0, 0.5, 0.5], ["Ir", "8j", 0.0711, 0.2157, 0.5], ["Ga", "2a", 0, 0, 0], ["B", "4g", 0.377, 0.877, 0]], "relaxed_in": "r²SCAN", "starting_structure": "a calculated one from the Alexandria database"}, "values": {"mean_charges_e": {"Hf": 1.96, "Ir": -0.91, "Ga": 0.67, "B": -0.02}, "charges_of_unlike_sites_e": {"Ir1": -0.83, "Ir2": -0.93}, "mean_basin_volumes_Å3": {"Hf": 11.6, "Ir": 17.7, "Ga": 10.9, "B": 6.9}}, "ground_state": {"method": "r²SCAN", "program": "our DFT code", "energy_above_hull_meV_per_atom": 32, "magnetic_order": "none"}, "run_times": {"this_property": ["Our DFT code, r²SCAN single point with Bader charges (20 atoms, 324 k-points): 26 s on 16 vCPUs (Intel Xeon)."]}}